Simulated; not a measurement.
{"formula": "SrTiOsO6", "space_group": "C2", "property": "altermagnetism and spin splitting", "method": {"name": "r²SCAN", "program": "dft", "known_error": "Its classing of a given order agreed with a second analysis for all 137 antiferromagnets in our tests, and r²SCAN overstated the largest splitting by 40% in the one metal that we set against photoemission (Yang et al., arXiv:2405.12575)."}, "notes": ["In the calculated order, spins are opposed in all of the Os–Os pairs at 5.10 Å and in none at 5.17 Å. The real crystal's pattern can be another.", "An element's sites are numbered as they come in the structure.", "The remaining notes are on the crystal's structure and ground state.", "The magnetic orders were compared without spin–orbit coupling, which is strong on Os, and can change which is lowest.", "r²SCAN can choose the wrong magnetic order, or give one to a crystal that really has none."], "caution": "The crystal's structure or ground state is in some doubt; see the notes after the results.", "structure": {"cell": {"a": 11.847, "b": 8.96, "c": 5.173, "beta": 115.54}, "sites": [["Sr", "2a", 0, 0, 0], ["Sr", "2b", 0, 0.487, 0.5], ["Ti", "4c", 0.2307, 0.8296, 0.7147], ["Os", "4c", 0.2488, 0.1627, 0.764], ["O", "4c", 0.1443, 0.9991, 0.5217], ["O", "4c", 0.1473, 0.6796, 0.4552], ["O", "4c", 0.1489, 0.8114, 0.9619], ["O", "4c", 0.1498, 0.1898, 0.9522], ["O", "4c", 0.1506, 0.5044, 0.042], ["O", "4c", 0.1552, 0.3029, 0.4683]], "relaxed_in": "r²SCAN", "starting_structure": "a calculated one, made by putting other elements into a structure from the Materials Project or the Crystallography Open Database and relaxing it with the learned potential PET-OMat"}, "values": {"is_altermagnet": true, "largest_spin_moment_within_a_sphere_μB": 0.8, "wave_type": "d", "mean_splitting_in_the_top_1_eV_of_filled_states_eV": 0.026, "mean_splitting_in_the_bottom_1_eV_of_empty_states_eV": 0.025, "largest_splitting_in_those_filled_states_eV": 0.134, "is_clearly_below_other_sorts_of_order": null, "best_other_order_less_best_altermagnet_meV_per_magnetic_atom": null}, "ground_state": {"method": "r²SCAN", "program": "dft", "energy_above_hull_meV_per_atom": 24, "magnetic_order": "antiferromagnetic"}, "notes_on_the_results": {"notes": ["It is an altermagnet, of d-wave type. No translation or inversion takes one spin's atoms to the other's, but a twofold rotation does. So the two spins' bands are split, with a sign that changes across two surfaces through Γ. An order that alternates from cell to cell is no altermagnet. For each of the 5 distinct ways to double the cell, the one that is most like this order was also run, with no atom moved from this order's own relaxed structure. The lowest of those, which alternates across the (100) planes, lies 1.4 meV per Os higher.", "The splittings leave out spin–orbit coupling, and are between each band and the same band of the other spin at its k-point. A mean splitting is over a mesh of 1,009 k-points that is skewed to keep off the planes where symmetry allows no splitting. The largest splitting found in the top 1 eV of the filled states is 0.13 eV, between −0.40 and −0.26 eV from the valence top, at the zone-boundary point k = (0.5, 0.5, −0.5). Bands are paired in order of energy, which understates a splitting where they cross. Here k is in the reciprocal axes of the conventional cell. Spin–orbit coupling can quench or turn the moments of Os, so the real order is unsure.", "Its class and wave type belong to the distorted crystal, and can be others in space group P312, with which the relaxation began.", "The remaining notes are on the crystal's structure and ground state.", "The crystal's relaxation began in space group P312 with 9 atoms in the primitive cell, and didn't keep that symmetry.", "Against the structure on which the magnetic orders were first compared, the lowest one's relaxation shifts atoms by up to 0.22 Å.", "Without a U, the gap in r²SCAN of a compound with moments on an open d shell can be several times too narrow."]}, "run_times": {"this_property": ["r²SCAN single point with band energies (18 atoms, 175 k-points, bands at 504 k-points, spin-polarised): 1.8 min on 16 vCPUs (Intel Xeon).", "r²SCAN single point, 6 runs (spin-polarised): from 64 s to 3.5 min (both of those: 36 atoms, 48 k-points) on 4 vCPUs (Intel Xeon), summing to 15 min.", "Together these used 89 vCPU-minutes."]}}